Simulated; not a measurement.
{"formula": "CaBe2N2", "space_group": "I4/mcm", "property": "large polarons", "method": {"name": "r²SCAN, by Fröhlich's model and Feynman's solution of it, from the band masses, the Born charges and the vibrations at Γ", "program": "dft", "known_error": "In our tests on six simple semiconductors and halides, the electrons' coupling lay within 20% of the value that follows from measurements in five (listed by Devreese, arXiv:cond-mat/0004497) and was half of it in CuCl (whose measured phonon we took from memory), and holes, edges of d or f bands and compounds of Pb, Bi or Po weren't tested."}, "notes": ["Masses are in electron masses, at the polar phonons' energy from each band edge, and α is the Fröhlich coupling. The model leaves out short-range forces, which can trap a carrier whatever its α.", "Here k is in the reciprocal vectors of the cell that is given.", "The remaining notes are on the crystal's structure and ground state.", "The gap in r²SCAN is typically 20 to 30% too narrow, by our tests."], "structure": {"cell": {"a": 5.534, "c": 6.843}, "sites": [["Ca", "4a", 0, 0, 0.25], ["Be", "8h", 0.1259, 0.6259, 0], ["N", "8h", 0.3305, 0.8305, 0]], "relaxed_in": "r²SCAN", "starting_structure": "a measured one from the Crystallography Open Database"}, "values": {"electron_frohlich_coupling": 1.47, "electron_polaron_binding_meV": 102, "electron_polaron_mass_m_e": 0.72, "hole_frohlich_coupling": 4.03, "hole_polaron_binding_meV": 281, "hole_polaron_mass_m_e": null, "mean_longitudinal_polar_phonon_meV": 67}, "ground_state": {"method": "r²SCAN", "program": "dft", "energy_above_hull_meV_per_atom": 0, "magnetic_order": "none"}, "notes_on_the_results": {"notes": ["ε∞ is 4.77 and ε₀ is 14.0, and 1/ε∞ − 1/ε₀, as a mean over directions, is 0.136. The longitudinal polar modes that screen most lie between 39 and 142 meV. One mean stands for them only roughly.", "Electrons, at a point near k = (0, 0, 0.56): the conductivity mass is 0.54, and α uses ⟨√m⟩² = 0.54. Summed over the polar modes, α is 1.47, and with a mean phonon of 68 meV the length √(ħ/2mω) is 10.1 Å. The polaron is bound by 102 meV, and its mass is 0.72. Another valley at Γ, 0.12 eV further from the gap, is left out.", "Holes, at the zone-boundary point k = (0, 0, 1): the conductivity mass is 2.7, and α uses ⟨√m⟩² = 3.8. Summed over the polar modes, α is 4.03, and with a mean phonon of 66 meV the length √(ħ/2mω) is 3.9 Å. The polaron is bound by 281 meV, and its mass is 7.5. By direction and band, the masses run from about 2.3 to 7.2 or more, so one mass stands for them only roughly. So heavy a carrier, with so short a length, may really be a small polaron, which this model doesn't describe. The band is no ellipsoid, and by a rough estimate its warping could change the polaron's mass by over a fifth. So the polaron's mass counts as no value. Another valley at a point near k = (0.1, 0.11, 0), 0.08 eV further from the gap, is left out. By another interpolation of the bands, summed over the whole zone with any other valleys, the conductivity mass is about 2.4 instead.", "Each band within 0.12 eV of an edge is calculated out to 0.4 Å⁻¹ from it, and interpolated smoothly between the calculated directions. The conductivity mass is from the carriers' mean squared speed in those bands, by Boltzmann's weights. Their kT is set to two fifths of the phonons' energy, so that a parabolic band's current would be carried at that energy.", "For the coupling and the range of masses, a band is taken as a parabola in each direction, which understates α and the polaron's mass where it flattens further out. Where it doesn't reach the phonons' energy, the parabola is fitted where it comes nearest to that, and is rough. In the coupling, a split-off band counts by its Boltzmann factor at 300 K, or is left out if it's over 0.04 eV away and flat in some direction. A polaron's mass is the conductivity mass times the factor that Feynman's whole solution gives for the ellipsoid that best fits its band."]}, "run_times": {"this_property": ["r²SCAN DFPT Γ-point phonons, permittivity and Born charges with their ground state (10 atoms, 5×5×5 k-mesh, further k-points of its own for the field's response): 11 s on 16 vCPUs (AMD EPYC).", "r²SCAN single point with band energies, 8 runs (10 atoms, 5×5×5 k-mesh): from 4 s (bands at 3 k-points) to 9 s (bands at 49 k-points) on 4 vCPUs, summing to 46 s.", "Together these used 6.0 vCPU-minutes."]}}